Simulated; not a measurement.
{"formula": "HfC", "space_group": "Fm-3m", "property": "the elastic constants, and the bulk, shear and Young's moduli, in a hybrid", "method": {"name": "small strains in a hybrid, starting from the crystal as relaxed in r²SCANh", "program": "dft", "run_in": "r²SCANh", "as_run": ["The DFT code strained the relaxed crystal in r²SCANh. Its stresses are corrected for a coarse k-mesh by runs of r²SCAN. r²SCAN has next to no gap there, so that correction is rough. With unscreened exchange a metal's shear constants may be further off."], "in_general": "The crystal is strained slightly along each independent direction, in the hybrid that relaxed it and its own magnetic order. Each cell's atoms are relaxed on a coarse k-mesh, and r²SCAN's change of stress on a fine one corrects for that, except in a magnetic or correlated insulator, or where a strain nearly closes r²SCAN's gap. The moduli are Hill's means at 0 K. The DFT code relaxes the crystal and each strained cell's atoms, and gives the stresses. Our own scripts combine them and fit the constants."}, "caution": "Some of these results are doubtful; see the notes after them.", "values": {"bulk_modulus_in_GPa": 249, "shear_modulus_in_GPa": 202, "Young's_modulus_in_GPa": 477}, "structure": {"cell": {"a": 4.64}, "sites": [["Hf", "4a", 0, 0, 0], ["C", "4b", 0.5, 0.5, 0.5]], "relaxed_in": "r²SCANh", "starting_structure": "a calculated one from the Materials Project"}, "notes_on_the_results": {"notes": ["The DFT code strained the relaxed crystal in r²SCANh. Its stresses are corrected for a coarse k-mesh by runs of r²SCAN. r²SCAN has next to no gap there, so that correction is rough. With unscreened exchange a metal's shear constants may be further off.", "Elastic constants in GPa (atoms relaxed under strains of about 2%): C₁₁ = 530, C₁₂ = 109, C₄₄ = 197.", "A polycrystal, by Hill's mean: bulk modulus 249 GPa, shear modulus 202 GPa, Young's modulus 477 GPa, Poisson's ratio 0.18.", "With 2,744 k-points on the coarse mesh in place of 1,728, the bulk and shear moduli are 249 and 202 GPa, and single strains' stiffnesses move by up to 1%.", "Held at the hybrid's lattice and not its own, and with its atoms relaxed, r²SCAN gives a bulk modulus of 246 GPa and a shear modulus of 195 GPa."], "on_the_method": {"caveats": ["With 2,744 k-points on the coarse mesh in place of 1,728, the bulk and shear moduli are 249 and 202 GPa, and single strains' stiffnesses move by up to 1%."]}}, "run_times": {"this_calculation": ["r²SCAN relaxation in a fixed cell for the elastic constants (2 atoms, 25×25×25 k-mesh, 1 step): 13 s on 4 vCPUs (Intel Xeon).", "r²SCAN relaxation in a fixed cell for the elastic constants, 2 runs (2 atoms, 25×25×25 k-mesh, 1 step): 9 s each on 16 vCPUs (AMD EPYC).", "r²SCANh relaxation in a fixed cell for the elastic constants, 2 runs (2 atoms, 12×12×12 k-mesh, 1 step): 96 s to 3.3 min each on 16 vCPUs (AMD EPYC).", "r²SCAN single point for the elastic constants, 6 runs (2 atoms): from 2 s (12×12×12 k-mesh) to 14 s (25×25×25 k-mesh) on 4 vCPUs, summing to 44 s.", "r²SCANh single point for the elastic constants, 2 runs (2 atoms, 14×14×14 k-mesh): 3.5 to 4.2 min each on 16 vCPUs (Intel Xeon).", "Together these used 3.5 vCPU-hours."]}}